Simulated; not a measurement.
{"material": "amorphous Al₅₉Hf₄₁ oxide", "nominal_atomic_percent": {"Al": 21.81, "Hf": 15.16, "O": 63.03}, "how_its_cells_were_made": "The learned potential PET-MAD-S 1.6 cooled 6 melts of about 100 atoms (starting temperature 3600 to 4500 K) at 80 to 99 K/ps, with its pressure corrected to DFT's, to 45% of their starting temperature, and then to 300 K in a few ps. VASP, in r²SCAN+rVV10 without spin, then relaxed each glass's atoms and volume at 0 K. Springs kept the hot anions from pairing. So fast a quench leaves more disorder than a real glass has, and the composition may really crystallise or unmix.", "cell": "Number 4 of 6. One cell's values scatter about the glass's.", "atoms_in_the_cell": {"Al": 22, "Hf": 15, "O": 63}, "structure": {"method": "A learned potential's quench, last relaxed in r²SCAN+rVV10 by our DFT code.", "cubic_cell_side_angstrom": 10.472, "positions_angstrom": {"Al": [[7.63, 8.98, 6.68], [8.04, 2.16, 0.07], [1.76, 7.32, 3.65], [9.16, 2.51, 3.03], [9.71, 0.71, 5.54], [3.16, 3.26, 1.08], [2.7, 0.94, 9.08], [1.42, 1.46, 3.06], [5.81, 3.74, 7.97], [6.95, 9.88, 1.56], [4.49, 8.79, 2.21], [0.08, 1.09, 0.26], [10.09, 5.53, 4.07], [10.39, 7.95, 6.57], [6.11, 4.33, 0.33], [6.36, 10.43, 4.48], [8.56, 5.14, 10.38], [10.31, 2.07, 7.98], [4.67, 5.39, 4.15], [3.09, 5.04, 6.79], [0.74, 4.53, 1.78], [8.22, 3.41, 5.72]], "Hf": [[6.35, 7.05, 9.53], [4.53, 8.05, 5.34], [2.82, 8.12, 8.68], [8.28, 6.02, 7.05], [5.81, 2.67, 3.18], [8.46, 9.83, 9.32], [6.92, 6.6, 2.73], [3.32, 2.53, 5.64], [2.0, 10.04, 6.04], [5.14, 1.24, 0.19], [1.18, 8.98, 0.92], [5.28, 0.42, 7.38], [0.78, 5.43, 9.06], [9.3, 8.47, 3.94], [3.39, 6.34, 1.05]], "O": [[2.18, 9.73, 9.7], [3.13, 1.08, 7.22], [9.88, 4.08, 2.96], [8.83, 6.57, 3.32], [3.43, 2.24, 10.1], [2.39, 1.05, 4.49], [0.12, 3.8, 8.31], [7.77, 2.79, 4.11], [7.25, 0.57, 0.21], [10.23, 6.45, 7.58], [2.86, 8.31, 1.87], [4.32, 3.61, 4.27], [7.16, 5.73, 0.83], [5.71, 5.01, 9.19], [9.01, 2.09, 6.52], [6.73, 0.73, 2.9], [4.48, 4.57, 1.03], [3.84, 9.07, 7.05], [5.92, 6.8, 4.45], [7.11, 4.25, 6.85], [0.4, 7.01, 4.94], [5.0, 9.33, 3.77], [7.05, 10.21, 7.94], [3.45, 6.27, 3.17], [7.66, 8.72, 2.69], [9.22, 8.99, 7.68], [8.17, 10.18, 5.1], [9.16, 4.88, 5.5], [4.41, 0.06, 9.17], [2.5, 5.99, 8.13], [0.59, 0.92, 6.77], [8.26, 6.21, 9.07], [7.32, 8.57, 10.44], [2.64, 8.52, 4.71], [4.32, 7.29, 9.79], [8.55, 7.65, 5.78], [2.04, 3.94, 5.9], [3.96, 6.1, 5.73], [9.35, 2.03, 1.3], [9.95, 9.82, 0.22], [6.04, 9.34, 5.92], [1.4, 8.54, 7.31], [6.71, 7.44, 7.59], [7.81, 3.71, 9.84], [1.74, 3.02, 2.22], [1.06, 1.57, 9.34], [9.14, 1.38, 9.27], [6.14, 4.74, 3.12], [1.29, 0.52, 1.55], [0.08, 9.5, 5.31], [2.12, 4.74, 0.48], [10.24, 1.4, 3.88], [5.4, 1.33, 5.37], [4.28, 3.74, 7.11], [1.61, 7.26, 10.26], [1.02, 5.9, 2.84], [4.27, 2.03, 1.97], [6.5, 2.77, 1.12], [0.44, 8.49, 2.75], [5.2, 9.94, 1.16], [10.17, 5.14, 0.4], [5.86, 2.09, 8.6], [5.31, 7.32, 1.66]]}}, "density": {"method": "The volume that VASP's r²SCAN+rVV10 gave after the learned potential's quench.", "known_error": "It was 4% from the measured density (root mean square) in 45 oxide glasses and dense films.", "g_per_cm3": 6.19}, "thermal_conductivity": {"method": "Calculated by the harmonic theory of Allen and Feldman, in r²SCAN+rVV10 without spin, by our plane-wave PAW DFT code. That relaxed the cell's atoms again at its volume, to 0.003 eV/Å, and found its force constants by perturbation theory, at 500 eV and Γ. They were interpolated to 4×4×4 wavevectors, with the long-ranged forces of the Born charges. A mode's diffusivity sums its couplings to the others by the heat flux, and we gave that sum's delta function a Gaussian's standard deviation of 1.4 meV, which is four spacings of the lower half of the modes. The modes have Bose–Einstein statistics, and the structure is frozen at every temperature. Anharmonicity, the long free paths of sound waves, any electrons' heat and a film's interfaces are left out.", "known_error": "It usually reads low, and it failed its check on films. For about 55 bulk oxide glasses at room temperature, it gave a median 0.8 of the measured value, and 0.65 to 1.1 for eight in ten. About a quarter of those were measured as diffusivities, which we multiplied by our own heat capacities. For 19 oxide and nitride films the median was 0.8 too, but that range was 0.5 to 1.6, and it predicted the changes between one laboratory's films no better than assuming none. In–Zn and In–Ga–Zn oxides read 0.45 to 0.75, and no oxide of Hf or Zr could be checked. Other temperatures are nearly unchecked, and the cold values can be much lower still, as Si₃N₄'s was at 100 K.", "at_300_k_w_per_m_k": 0.953, "along_x_y_and_z_at_300_k_w_per_m_k": [0.933, 0.93, 0.997], "by_temperature_w_per_m_k": {"100 K": 0.37, "150 K": 0.571, "200 K": 0.736, "250 K": 0.861, "300 K": 0.953, "400 K": 1.07, "500 K": 1.14, "600 K": 1.18}}, "dielectric_response": {"method": "Perturbation theory in r²SCAN+rVV10 by our DFT code, on a shifted 2×2×2 mesh, with the ions' part from the harmonic modes at Γ. One soft mode can dominate that part in a cell.", "known_error": "These weren't themselves checked against measurements. In 356 oxide cells both constants were a median 2% above those of a method in VASP, whose static constant erred by about 25% against measured oxides. That one was 1.6 to 1.8 times too high for five of nine films with much La or Zr, and only 0.4 to 0.6 of the four highest measured constants, those of Nb₂O₅, SrTa₂O₆, LaLuO₃ and a bismuth borate.", "electronic_dielectric_constant": 3.5, "static_dielectric_constant": 12.5, "mean_born_charges_e": {"Al": 2.9, "Hf": 4.78, "O": -2.15}}, "run_times": ["r²SCAN+rVV10 relaxation, perturbation theory with a field and Allen–Feldman sums in our DFT code (100 atoms): 518 s on 16 vCPUs (AMD EPYC)."]}